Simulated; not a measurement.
{"formula": "Mn2IrS6", "space_group": "P-1", "property": "Bader charges", "method": {"name": "r²SCAN+rVV10, with Bader's analysis of the density", "program": "our DFT code", "known_error": "In our tests on over 100 crystals, our DFT code's and VASP's mean charges of an element differed by 0.01 e in the median, and by about 0.3 e at most, in perchlorates, where our DFT code's match a calculation with all the electrons."}, "notes": ["Sites are numbered by element in the order of the structure's list, and are given only where an element's atoms differ by 0.05 e or more.", "A Bader charge is not an oxidation state: in a salt it's usually smaller, and in an alloy it also counts how the atoms share the space.", "Our own script averages the atoms' charges, and gives any maximum of the density on a bond between two like atoms of a non-metal or metalloid to those atoms.", "The values leave out spin–orbit coupling.", "The remaining notes are on the crystal's structure and ground state.", "r²SCAN+rVV10 can choose the wrong magnetic order, or give one to a crystal that really has none."], "caution": "The crystal's structure or ground state is in some doubt; see the notes after the results.", "structure": {"cell": {"a": 6.533, "b": 7.678, "c": 7.791, "alpha": 97.86, "beta": 102.36, "gamma": 115.08}, "sites": [["Mn", "2i", 0.234, 0.1549, 0.1531], ["Mn", "2i", 0.2485, 0.8302, 0.8364], ["Ir", "2i", 0.2822, 0.4987, 0.4991], ["S", "2i", 0.116, 0.7234, 0.5156], ["S", "2i", 0.1269, 0.4064, 0.1723], ["S", "2i", 0.1281, 0.0759, 0.8365], ["S", "2i", 0.3597, 0.2288, 0.4737], ["S", "2i", 0.378, 0.9244, 0.1532], ["S", "2i", 0.391, 0.5975, 0.8235]], "relaxed_in": "r²SCAN+rVV10", "starting_structure": "a calculated one from the Alexandria database"}, "values": {"mean_charges_e": {"Mn": 1.32, "Ir": 0.65, "S": -0.55}, "charges_of_unlike_sites_e": {"S1": -0.43, "S2": -0.58, "S3": -0.7, "S4": -0.36, "S5": -0.68, "S6": -0.54}, "mean_basin_volumes_Å3": {"Mn": 8.8, "Ir": 14.8, "S": 22.4}}, "ground_state": {"method": "r²SCAN+rVV10", "program": "our DFT code", "energy_above_hull_meV_per_atom": 64, "magnetic_order": "antiferromagnetic"}, "notes_on_the_results": {"notes": ["The remaining notes are on the crystal's structure and ground state.", "The crystal's relaxation began in space group C2/m with 9 atoms in the primitive cell, and didn't keep that symmetry.", "Against the structure on which the magnetic orders were first compared, the lowest one's relaxation shifts atoms by up to 0.22 Å.", "The ground state's band edges weren't searched for again with spin–orbit coupling, so its gap with that may be too wide.", "Calculated moments can open a gap as narrow as this crystal's in one that is really a metal, as r²SCAN's do in TaSe₂, though a real gap may also be wider."]}, "run_times": {"this_property": ["Our DFT code, r²SCAN+rVV10 single point with Bader charges (36 atoms, 160 k-points, spin-polarised): 4.1 min on 16 vCPUs (AMD EPYC)."]}}